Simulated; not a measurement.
{"formula": "Hg3Bi4Sb2", "space_group": "P-1", "property": "orbital make-up of the electronic states", "method": {"name": "r²SCAN+rVV10, with Löwdin's projections of the states", "program": "our DFT code", "known_error": "In our tests on 61 crystals, our DFT code and VASP agreed within 0.05 eV on a centre and 1 point on a share nine times in ten, but another choice of orbitals often changes a share by 10 to 60% of itself, and typically moves a centre by 0.1 eV, or by 0.3 for an early metal's d and 0.7 for a metal's p."}, "notes": ["Our DFT code projects the states on free atoms' orbitals, made orthogonal by Löwdin's method, and our own script averages over energy, so counts and shares are approximate.", "A shell's centre is the mean energy of the middle 80% of its filled states, over all its element's atoms, and its marks are the means around their 10% and 90% points. Its count includes its share of the bonds, so a formally empty shell has one too.", "Energies are from the Fermi level, and states are counted down to −17 eV. A shell may have gaps between its marks, so its centre is a mean and needn't be a level. Weight in a distant band can pull a mark far out, and the centre too.", "Densities of states are of both spins, and are converged to about 5%, except beside narrow peaks and in dips. Those at the Fermi level are averaged over about 0.1 eV, so beside a steep edge they take in its tail.", "The rest of the states lies in shells that aren't named, such as most elements' outer s, or in no orbital, as between the atoms. Most metals' empty p shells aren't projected on, so their neighbours' counts and shares take in part of that weight.", "These states are calculated without spin–orbit coupling, which would split Bi 6p, Hg 5d and Sb 5p."], "values": {"filled_shells": {"Hg 5d": {"electrons_per_atom": 9.9, "centre_eV": -7.15, "lower_mark_eV": -7.5, "upper_mark_eV": -6.8}, "Bi 6s": {"electrons_per_atom": 1.9, "centre_eV": -11.03, "lower_mark_eV": -12.8, "upper_mark_eV": -6.0}, "Bi 6p": {"electrons_per_atom": 3.3, "centre_eV": -2.89, "lower_mark_eV": -7.5, "upper_mark_eV": -0.9}, "Sb 5s": {"electrons_per_atom": 1.8, "centre_eV": -9.2, "lower_mark_eV": -11.8, "upper_mark_eV": -4.1}, "Sb 5p": {"electrons_per_atom": 3.4, "centre_eV": -3.0, "lower_mark_eV": -7.6, "upper_mark_eV": -1.0}}, "states_at_the_fermi_level_per_eV_per_atom": 0.29, "mean_states_per_eV_per_atom_in_ranges_from_the_fermi_level": {"−1.5 to 0 eV": 0.42, "−0.3 to 0 eV": 0.26, "0 to 0.3 eV": 0.33, "0 to 1.5 eV": 0.46}, "shares_at_the_fermi_level_percent": {"Bi 6p": 49, "Sb 5p": 22, "Bi 6s": 3, "Sb 5s": 2, "Hg 5d": 1, "the rest": 23}, "states_at_the_fermi_level_per_eV_per_atom_of_its_element": {"Hg 5d": 0.009, "Bi 6s": 0.021, "Bi 6p": 0.31, "Sb 5s": 0.032, "Sb 5p": 0.28}}, "structure": {"cell": {"a": 6.538, "b": 9.267, "c": 9.377, "alpha": 88.94, "beta": 80.73, "gamma": 79.89}, "sites": [["Hg", "2i", 0.0034, 0.3333, 0.171], ["Hg", "2i", 0.2468, 0.0145, 0.4959], ["Hg", "2i", 0.4964, 0.6723, 0.8326], ["Bi", "2i", -0.0216, 0.3429, 0.8296], ["Bi", "2i", -0.0149, 0.0101, 0.1653], ["Bi", "2i", 0.4287, 0.6741, 0.5026], ["Bi", "2i", 0.4451, 0.3315, 0.833], ["Sb", "2i", -0.0212, 0.6609, 0.4968], ["Sb", "2i", 0.4445, 0.9992, 0.1564]], "relaxed_in": "r²SCAN+rVV10", "starting_structure": "a calculated one from the Alexandria database"}, "ground_state": {"method": "r²SCAN+rVV10", "program": "our DFT code", "energy_above_hull_meV_per_atom": 56, "magnetic_order": "none"}, "notes_on_the_results": {"notes": ["Within 1.5 eV of the Fermi level the density of states, per eV and atom and averaged over about 0.1 eV, is highest (0.62) at −1.45 eV. Within 1.5 eV of the Fermi level it is lowest (0.25) at −0.20 eV.", "The remaining notes are on the crystal's structure and ground state.", "Spin–orbit coupling takes the ground state's density of states at the Fermi level from 0.29 to 0.36 per eV per atom."]}, "run_times": {"this_property": ["Our DFT code, r²SCAN+rVV10 single point with density of states (18 atoms, 96 k-points, 616-point k-mesh for the density of states): 2.7 min on 16 vCPUs (AMD EPYC)."]}}